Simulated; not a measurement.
{"formula": "Ba5Pd2Au", "space_group": "I4/mcm", "property": "Mössbauer parameters", "of": {"nucleus": "197Au"}, "method": {"name": "r²SCAN", "program": "dft", "known_error": "Those of linear gold(I) were 11 to 38% too small, and those of square-planar gold(III) up to 1.9 mm/s off, most of all where the measured one is near zero."}, "notes": ["Spin–orbit coupling is left out, which can move the gradients at and beside Au. In our tests it moved some heavy elements' by next to nothing, and Bi's in Bi₂Se₃ by over half.", "The line was fitted to shifts from −1.47 to +2.45 mm/s, so one outside that range may be further off."], "structure": {"cell": {"a": 8.49, "c": 16.064}, "sites": [["Ba", "4c", 0, 0, 0], ["Ba", "16l", 0.1737, 0.6737, 0.1378], ["Pd", "8h", 0.3816, 0.8816, 0], ["Au", "4a", 0, 0, 0.25]], "relaxed_in": "r²SCAN", "starting_structure": "a guess, made by putting other elements into another crystal's structure, and relaxing or resizing it with learned potentials"}, "values": {"sites": {"Au": {"isomer_shift_mm_per_s": null, "quadrupole_splitting_mm_per_s": -1.72, "Vzz_1e21_V_per_m2": -16.2, "asymmetry": 0, "Vzz_axis": "along c"}}}, "ground_state": {"method": "r²SCAN", "program": "dft", "energy_above_hull_meV_per_atom": 26, "magnetic_order": "none"}, "notes_on_the_results": {"notes": ["The parameters are for atoms at rest. Velocities are for the γ ray of 77.3 keV. The splitting has the sign of eQVzz, for the ground level's tabulated quadrupole moment Q of +547 mb (Stone, IAEA, INDC(NDS)-0833, 2021).", "At Au the isomer shift comes out as +5.89 mm/s.", "By Löwdin's projections in the DFT code, Au's d orbitals hold 9.72 electrons, and dxy + dx²−y² − (dxz + dyz)/2 − dz² is 0.00, with z along the axis of Vzz. These counts move charge from anions to cations, so they compare only between sites with like neighbours, and to about 0.03 electron. A positive imbalance makes Vzz more positive, but uneven p orbitals, which aren't counted, often outweigh it.", "The isomer shift is against a source in Pt, from the density at the nucleus by a straight line that is fitted to the measured shifts of 12 sites. It misses those by nearly a fifth of their range, so the shift isn't given as a value."]}, "run_times": {"this_property": ["r²SCAN single point with electric field gradients (16 atoms, 392 k-points): 93 s on 4 vCPUs (Intel Xeon).", "r²SCAN single point with electric field gradients on a coarser k-mesh as a check (16 atoms, 147 k-points): 47 s on 4 vCPUs (Intel Xeon).", "r²SCAN single point (16 atoms, 147 k-points): 55 s on 4 vCPUs (Intel Xeon).", "Together these used 13 vCPU-minutes."]}}